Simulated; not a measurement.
{"formula": "Sc2MgHf2", "space_group": "R-3m", "property": "plasma frequency and Fermi velocity", "method": {"name": "r²SCAN", "program": "The DFT code and BoltzTraP2 26.3.1", "known_error": "In our tests on 28 metals, its plasma frequencies missed the measured ones by 13% in the median and were mostly too high, most of all in the magnets Fe and FeSn, at 1.7 and 2.6 times the measured."}, "notes": ["BoltzTraP2 interpolated the bands from 595 irreducible k-points. The sums over the Fermi surface are at 300 K, without spin–orbit coupling. The plasma frequency is Drude's, unscreened. All electrons are taken to have one mean free path λ, which isn't calculated. Correlations that make electrons heavier are left out.", "These are the figures of the magnetic order that is given, and can change much with that order."], "caution": "The crystal's structure or ground state is in some doubt; see the notes after the results.", "structure": {"cell": {"a": 3.212, "c": 39.313}, "sites": [["Sc", "6c", 0, 0, 0.4023], ["Mg", "3a", 0, 0, 0], ["Hf", "6c", 0, 0, 0.1985]], "relaxed_in": "r²SCAN", "starting_structure": "a calculated one from the Alexandria database"}, "values": {"plasma_frequency_eV": 2.48, "rms_fermi_velocity_1e5_m_per_s": 2.54, "resistivity_times_mean_free_path_1e-16_ohm_m2": 21.6, "lowest_plasma_frequency_eV": 0.73, "highest_plasma_frequency_eV": 3.0, "resistivity_times_mean_free_path_along_best_axis_1e-16_ohm_m2": 15.0, "resistivity_times_mean_free_path_along_worst_axis_1e-16_ohm_m2": 205}, "ground_state": {"method": "r²SCAN", "program": "dft", "energy_above_hull_meV_per_atom": 59, "magnetic_order": "antiferromagnetic"}, "notes_on_the_results": {"notes": ["The plasma frequency is 3.00 eV in the ab plane and 0.73 along c, with a root mean square of 2.48. On their own k-mesh, these sums have 0.85 states per eV and atom at the Fermi level.", "The resistivity times λ is 15.0 × 10⁻¹⁶ Ω m² in the ab plane and 205 along c, with a harmonic mean of 21.6.", "The remaining notes are on the crystal's structure and ground state.", "DFT often gives a metal weak moments that the real one lacks, so this one's may not be real."]}, "run_times": {"this_property": ["r²SCAN single point with band energies, 7 runs (10 atoms, 512 k-points, spin-polarised): from 64 s to 2.3 min (both of those: bands at 320 k-points) on 16 vCPUs, summing to 12 min.", "BoltzTraP2, band interpolation and Boltzmann transport, 4 runs (10 atoms, 26 bands): from 4 s (44 irreducible k-points) to 6 s (595 irreducible k-points) on 4 vCPUs (Intel Xeon), summing to 18 s.", "Together these used 3.1 vCPU-hours."]}}